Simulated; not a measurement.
{"formula": "Ca2Pd5Sn3", "space_group": "Cmc2_1", "property": "plasma frequency and Fermi velocity", "method": {"name": "r²SCAN", "program": "The DFT code and BoltzTraP2 26.3.1", "known_error": "In our tests on 28 metals, its plasma frequencies missed the measured ones by 13% in the median and were mostly too high, most of all in the magnets Fe and FeSn, at 1.7 and 2.6 times the measured."}, "notes": ["BoltzTraP2 interpolated the bands from 651 irreducible k-points. The sums over the Fermi surface are at 300 K, without spin–orbit coupling. The plasma frequency is Drude's, unscreened. All electrons are taken to have one mean free path λ, which isn't calculated. Correlations that make electrons heavier are left out."], "structure": {"cell": {"a": 4.474, "b": 24.993, "c": 7.164}, "sites": [["Ca", "4a", 0, 0.019, 0], ["Ca", "4a", 0, 0.3215, 0.1102], ["Pd", "4a", 0, 0.0993, 0.613], ["Pd", "4a", 0, 0.1995, 0.9295], ["Pd", "4a", 0, 0.2212, 0.3458], ["Pd", "4a", 0, 0.3789, 0.5034], ["Pd", "4a", 0, 0.444, 0.8359], ["Sn", "4a", 0, 0.1197, 0.2423], ["Sn", "4a", 0, 0.2781, 0.6483], ["Sn", "4a", 0, 0.4505, 0.2141]], "relaxed_in": "r²SCAN", "starting_structure": "a calculated one from the Alexandria database"}, "values": {"plasma_frequency_eV": 3.29, "rms_fermi_velocity_1e5_m_per_s": 4.76, "resistivity_times_mean_free_path_1e-16_ohm_m2": 22.6, "lowest_plasma_frequency_eV": 2.07, "highest_plasma_frequency_eV": 4.22, "resistivity_times_mean_free_path_along_best_axis_1e-16_ohm_m2": 13.7, "resistivity_times_mean_free_path_along_worst_axis_1e-16_ohm_m2": 57.6}, "ground_state": {"method": "r²SCAN", "program": "dft", "energy_above_hull_meV_per_atom": 50, "magnetic_order": "none"}, "notes_on_the_results": {"notes": ["The plasma frequency is 4.22 eV along a, 3.22 along c and 2.07 along b, with a root mean square of 3.29. On their own k-mesh, these sums have 0.37 states per eV and atom at the Fermi level.", "The resistivity times λ is 13.7 × 10⁻¹⁶ Ω m² along a, 23.7 along c and 57.6 along b, with a harmonic mean of 22.6."]}, "run_times": {"this_property": ["r²SCAN single point with band energies, 8 runs (20 atoms, 120 k-points): from 58 s (bands at 62 k-points) to 3.4 min (bands at 320 k-points) on 16 vCPUs (Intel Xeon), summing to 18 min.", "BoltzTraP2, band interpolation and Boltzmann transport, 4 runs (20 atoms, 12 bands): from 3 s (62 irreducible k-points) to 8 s (651 irreducible k-points) on 4 vCPUs (AMD EPYC), summing to 19 s.", "Together these used 4.9 vCPU-hours."]}}